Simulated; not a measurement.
{"series": "Capture at the levels of Co_Si in orthorhombic Si₂N₂O", "what_changes": "the charge", "about": "These values are gathered from the members' own records, and the series may have further members that aren't given here. A pair of members is compared in the methods that have both. The methods disagree on it if two put it in opposite orders, each by more than any stated margin, and it's otherwise too close to tell if one is within that margin. Signs are counted likewise. A percentage is null where the mean size is within the margin. Agreement between methods doesn't show that they're right.", "quantities": [{"quantity": "the level above the valence band, in eV", "methods_and_checks": ["DFT, in supercells of 120 to 224 sites, with the screened hybrid HSE06, r²SCAN with 1/ε∞ of exact exchange (DD-r²SCAN), the middle-range hybrid HISS and plain r²SCAN. Each has its own band edges and its own curves, along the line between the two charges' minima. A small v is a vacancy. HSE06's levels passed their lab check, missing 55 measured ones, mostly in Si, Ge and GaN, by 0.13 eV on average (10% of the gap), while HISS's and r²SCAN's failed it. HSE06's differences within a host missed by 0.14 eV, nearly their own mean size, its only three in oxides were about 0.4 eV too shallow, and no gate oxide or silicon nitride was checked."], "members": [{"member": "(+1/0)", "HSE06": 0.14, "DD-r²SCAN": 1.27, "HISS": 0.75}, {"member": "(0/-1)", "HSE06": 1.29, "DD-r²SCAN": 1.81, "HISS": 1.46, "r²SCAN": 1.24}, {"member": "(-1/-2)", "HSE06": 3.52, "DD-r²SCAN": 4.24, "HISS": 3.76, "r²SCAN": 3.19}], "agreement": {"margin": 0.03, "all methods": {"on_each_member's_sign": {"agree": 3, "disagree": 0}, "on_each_pair's_order": {"agree": 3, "disagree": 0}}, "DD-r²SCAN against HSE06": {"on_each_member's_sign": {"agree": 3, "disagree": 0}, "on_each_pair's_order": {"agree": 3, "disagree": 0}, "mean_difference": 0.79, "mean_absolute_difference_as_percent_of_the_mean_size": 47.9, "mean_absolute_difference_in_changes_between_members_as_percent_of_their_mean_size": 18.0}, "HISS against HSE06": {"on_each_member's_sign": {"agree": 3, "disagree": 0}, "on_each_pair's_order": {"agree": 3, "disagree": 0}, "mean_difference": 0.34, "mean_absolute_difference_as_percent_of_the_mean_size": 20.6, "mean_absolute_difference_in_changes_between_members_as_percent_of_their_mean_size": 13.0}, "r²SCAN against HSE06": {"on_each_member's_sign": {"disagree": 0}, "on_each_pair's_order": {"disagree": 0}, "mean_difference": -0.19, "mean_absolute_difference_as_percent_of_the_mean_size": 7.9, "mean_absolute_difference_in_changes_between_members_as_percent_of_their_mean_size": 12.6}}}, {"quantity": "the mean of the two charges' relaxation energies, in eV", "methods_and_checks": ["DFT, in supercells of 120 to 224 sites, with the screened hybrid HSE06, r²SCAN with 1/ε∞ of exact exchange (DD-r²SCAN), the middle-range hybrid HISS and plain r²SCAN. Each has its own band edges and its own curves, along the line between the two charges' minima. A small v is a vacancy. These missed their lab check: 20 in HSE06, mostly in GaN, were too large by 0.17 eV on average (53% of their mean), as an offset and not a factor, though changes within a host were good to 28%."], "members": [{"member": "(+1/0)", "note": "HSE06's rests on an extended curve.", "HSE06": 0.69, "DD-r²SCAN": 0.91, "HISS": 0.98}, {"member": "(0/-1)", "HSE06": 0.68, "DD-r²SCAN": 0.74, "HISS": 0.9, "r²SCAN": 0.62}, {"member": "(-1/-2)", "HSE06": 0.76, "DD-r²SCAN": 0.83, "HISS": 0.83, "r²SCAN": 0.68}], "agreement": {"margin": 0.03, "all methods": {"on_each_member's_sign": {"agree": 3, "disagree": 0}, "on_each_pair's_order": {"agree": 0}}, "DD-r²SCAN against HSE06": {"on_each_member's_sign": {"agree": 3, "disagree": 0}, "mean_difference": 0.117, "mean_absolute_difference_as_percent_of_the_mean_size": 16.4, "mean_absolute_difference_in_changes_between_members_as_percent_of_their_mean_size": 200.0}, "HISS against HSE06": {"on_each_member's_sign": {"agree": 3, "disagree": 0}, "on_each_pair's_order": {"agree": 0}, "mean_difference": 0.193, "mean_absolute_difference_as_percent_of_the_mean_size": 27.2, "mean_absolute_difference_in_changes_between_members_as_percent_of_their_mean_size": 275.0}, "r²SCAN against HSE06": {"on_each_member's_sign": {"disagree": 0}, "on_each_pair's_order": {"disagree": 0}, "mean_difference": -0.07, "mean_absolute_difference_as_percent_of_the_mean_size": 9.7, "mean_absolute_difference_in_changes_between_members_as_percent_of_their_mean_size": 25.0}}}, {"quantity": "the classical barrier to capturing a hole, in eV, where the level is in the gap and the curves give one under 2.5", "methods_and_checks": ["DFT, in supercells of 120 to 224 sites, with the screened hybrid HSE06, r²SCAN with 1/ε∞ of exact exchange (DD-r²SCAN), the middle-range hybrid HISS and plain r²SCAN. Each has its own band edges and its own curves, along the line between the two charges' minima. A small v is a vacancy. These missed their lab check: half of 16 in HSE06 were 0.12 to 2.3 eV where the measured activation energy is under 0.09, so a high one doesn't show that the real capture is slow."], "members": [{"member": "(+1/0)", "note": "DD-r²SCAN's rests on an extended curve.", "DD-r²SCAN": 0.03, "HISS": 0.03}, {"member": "(0/-1)", "note": "DD-r²SCAN's rests on an extended curve."}, {"member": "(-1/-2)", "note": "HSE06's is over 2.5."}]}]}